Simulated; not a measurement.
{"formula": "Y2Fe2Al", "space_group": "P4/mbm", "property": "magnetic ground state among collinear orders", "method": {"name": "r²SCAN", "program": "dft", "known_error": "On metals of V to Ni other than oxides and halides in our tests, it told rightly whether a magnet has a net moment or is an antiferromagnet in 82 of 96, made strong magnets' net moments 14% too large on average, and gave moments to 13 of 22 that have no magnetic order. Its competing phases and elements may have used any of our builds. Put on one zero, their energies agreed within 0.13 meV per atom in nine of ten, but about one magnetic run in fifty ended in another state."}, "notes": ["The moments are spins alone, and a site's is that within a sphere whose radius is about 0.4 of its atom's shortest bond.", "Moments that are too large can reverse the polarisation's sign, as they do in iron.", "r²SCAN puts the magnetic metals Cr, Fe and Co too low in energy beside many of their compounds, so one that has been made can seem unstable, most of all where that element is among its competing phases.", "In our tests r²SCAN made most magnetic metals' net moments too large, a few by over half. A weak moment can be several times too large, and even a large one may not be real."], "caution": "Some of these results are doubtful; see the notes after them.", "structure": {"cell": {"a": 6.967, "c": 4.153}, "sites": [["Y", "4g", 0.1792, 0.6792, 0], ["Fe", "4h", 0.3832, 0.8832, 0.5], ["Al", "2b", 0, 0, 0.5]], "relaxed_in": "r²SCAN", "starting_structure": "a calculated one from the Alexandria database"}, "values": {"magnetic_order": "ferromagnetic", "kind_of_order_is_decided_in_this_method": true, "net_moment_μB_per_formula_unit": 3.87, "magnetisation_T": 0.45, "site_moments_μB": {"Y": -0.22, "Fe": 2.5, "Al": -0.07}, "spin_polarisation_at_fermi_level_percent": -15, "list_of_orders": [{"order": "parallel spins", "energy_meV_per_magnetic_atom": 0}, {"order": "spins opposed in none of the Fe–Fe pairs at 2.30 Å, none at 3.94 Å and half at 4.16 Å", "energy_meV_per_magnetic_atom": 34}, {"order": "spins opposed in none of the Fe–Fe pairs at 2.30 Å, all at 3.94 Å and none at 4.16 Å", "energy_meV_per_magnetic_atom": 67}, {"order": "spins opposed in none of the Fe–Fe pairs at 2.30 Å, none at 3.94 Å and all at 4.16 Å", "energy_meV_per_magnetic_atom": 89}, {"order": "spins opposed in all of the Fe–Fe pairs at 2.30 Å, half at 3.94 Å and none at 4.16 Å", "energy_meV_per_magnetic_atom": 217}]}, "ground_state": {"method": "r²SCAN", "program": "dft", "energy_above_hull_meV_per_atom": 135}, "notes_on_the_results": {"notes": ["By their coarse meshes of k-points, the list's energies can be several meV off.", "The polarisation is averaged over about 0.1 eV, and is negative since it favours the minority spin.", "This is the lowest state found from 12 collinear starts. The list's distances and energies, per Fe, are from rougher runs with fewer k-points, on the structure relaxed from parallel spins. With the two compared states relaxed and with the full k-points, the best other state of short period (spins opposed in none of the pairs at 2.30 Å, all at 3.94 Å and none at 4.16 Å) lies 58 meV per Fe higher. An order that turns over less often, as with two layers up and two down, or unevenly, as with one spin in four, lies closer to parallel spins, at +29 meV per Fe with the full k-points, but isn't counted as the best other state. The list leaves out further states, from +97 up."]}}